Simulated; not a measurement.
{"formula": "LaCo2As2", "space_group": "P4/nmm", "property": "optical response and colour of a metal", "method": {"name": "r²SCAN", "program": "dft", "known_error": "In our tests on 21 metals, its reflectance near 633 nm missed the measured one by 4 percentage points in the median, but by 19 to 28 in copper, TiN and AuAl₂, and in an earlier test by 38 in VN."}, "notes": ["The spectrum is that of independent particles, without local fields or spin–orbit coupling. The free electrons' damping isn't calculated, but taken as 0.1 eV. The transitions between bands are smeared by 0.1 eV, and their lifetimes, which would smooth peaks and dips, are left out.", "A reflectance is a flat surface's at normal incidence, and the colour is that of its mirror reflection in daylight. They and ε are means over polarisations. The film is free-standing and has that mean ε, and the sunlight is AM1.5G. The sphere is far smaller than the wavelength, and a value for a range is a mean over photon energy. The dip is the lowest clear local minimum from 390 to 750 nm, and its place is only rough.", "These are the figures of the magnetic order that is given, and can change much with that order. The plasma energy and colour can be far off if the moments are false. r²SCAN misplaces the f levels of La, so the transitions from or to them are unreliable.", "The lowest plasmon is taken as the first energy at which ε₁ rises through zero with an ε₂ under 2, or under 5 if that zero is sharp. The strongest peak of energy loss can lie far higher. Over 8 eV ε₁ often grazes zero, so the plasmon can be many eV wide, and another zero could have counted. Its energy hasn't been tested against measurement.", "The remaining notes are on the crystal's structure and ground state.", "r²SCAN puts the magnetic metals Cr, Fe and Co too low in energy beside many of their compounds, so one that has been made can seem unstable, most of all where that element is among its competing phases.", "r²SCAN can give a metal moments that are too large, or that the real one lacks, and can choose the wrong order."], "caution": "The crystal's structure or ground state is in some doubt; see the notes after the results.", "structure": {"origin_choice": 2, "cell": {"a": 4.212, "c": 9.411}, "sites": [["La", "2c", 0.25, 0.25, 0.2511], ["Co", "2a", 0.75, 0.25, 0], ["Co", "2c", 0.25, 0.25, 0.6111], ["As", "2b", 0.75, 0.25, 0.5], ["As", "2c", 0.25, 0.25, 0.8705]], "relaxed_in": "r²SCAN", "starting_structure": "a calculated one from the Open Quantum Materials Database"}, "values": {"unscreened_plasma_energy_of_free_electrons_eV": 3.64, "least_unscreened_plasma_energy_over_polarisations_eV": 2.16, "polarisation_of_plasmon_and_onset": "across c", "lowest_plasmon_eV": 16.35, "interband_onset_eV": null, "reflectance_percent": {"450 nm": 39, "550 nm": 42, "633 nm": 45, "650 nm": 45}, "permittivity_at_633_nm": {"ε1": 4.1, "ε2": 14}, "dip_in_reflectance": {"wavelength_nm": 510, "reflectance_percent": 37}, "interband_ε2": {"0.5 eV": 54, "0.75 eV": 31, "1 eV": 23, "1.25 eV": 16, "1.5 eV": 15, "2 eV": 14, "3 eV": 11, "5 eV": 9.8}, "colour_CIELAB": {"L*": 71, "a*": 4, "b*": 4, "C*": 6}, "sunlight_absorbed_by_an_opaque_piece_percent": 50, "daylight_through_a_10_nm_film_percent": 35, "width_of_hyperbolic_range_eV": 0.0, "absorption_of_a_small_sphere_in_water_um2_per_um3": {"400 to 700 nm": 15, "700 to 1350 nm": 7.7}, "mean_interband_ε2_from_800_to_2500_nm": 25}, "ground_state": {"method": "r²SCAN", "program": "dft", "energy_above_hull_meV_per_atom": 85, "magnetic_order": "ferromagnetic", "kind_of_order_is_decided_in_this_method": false}, "notes_on_the_results": {"notes": ["The free electrons' plasma energy is 3.64 eV (4.2 across c and 2.2 along c). The plasmon is given for light polarised across c, where the crystal conducts best. That polarisation's ε₁ first rises through zero at 1.35 eV, but with an ε₂ of 13 that is too damped to count as a plasmon. The lowest zero that is sharp, or has little loss, is the plasmon at 16.35 eV.", "Up to 8 eV, the mean ε₂ of the transitions between bands has local peaks of 13 at 3.6 eV and 10 at 6.3 eV. For light polarised across c, the ε₂ of the transitions between bands is already over 1 at 0.3 eV, the lowest energy that is looked at, so no onset is given. A clear window, in which it stays under 1 just above the plasmon, is looked for only where the plasmon lies under 5 eV.", "At 633 nm, by axis, ε is 6.5 + 15i across c and −0.76 + 12i along c. Depending on the polarisation, it reflects 44% across c and 47% along c, a contrast of 3 points.", "The absorption of a small sphere of it in water has no strong, clear peak between 0.5 and 5 eV, but rises to 48 μm² per μm³ by 5 eV. The sphere's plasmon needs ε₁ near −3.5 and a small ε₂.", "From 1.65 eV to 2.02 eV, ε₁ is negative for one polarisation and positive for another, and that is the widest of several such stretches. But to count as hyperbolic it has to be larger in size than ε₂ in both, and no such range is 0.05 eV wide. Within that stretch it comes nearest at 1.80 eV, where ε is 4.4 + 13i across c and −2.6 + 16i along c.", "The remaining notes are on the crystal's structure and ground state.", "Another structure of this formula, one from the Materials Project in space group I4/mmm, lies 26 meV per atom below the crystal.", "The magnetic order is undecided, since the lowest states are too close to rank with confidence."]}, "run_times": {"this_property": ["r²SCAN single point with independent-particle optics (10 atoms, 576 k-points, 172 bands, k·p interpolation between the k-points, spin-polarised): 83 s on 16 vCPUs (AMD EPYC)."]}}